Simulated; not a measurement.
{"formula": "Mg30ZnCrO32", "space_group": "P4/mmm", "property": "refractive index and optical absorption", "method": {"name": "r²SCAN+U by independent particles, moved to HSE06's gap, without excitons, local fields, phonons or spin–orbit coupling", "program": "dft", "known_error": "We have no test on magnets, and in our tests on 54 other crystals with direct gaps over 1.2 eV, it missed the refractive index measured below the gap by 3% on average."}, "notes": ["In a magnet one shift for all transitions is crude, and those within an ion's own shell, which colour many such crystals, are missing.", "The onsets share the error of HSE06's gap. In our tests on 44 magnetic insulators of 3d metals, HSE06 missed the measured gap, mostly an edge of absorption, by 0.7 eV on average, and was usually too wide.", "The remaining notes are on the crystal's structure and ground state.", "In our tests on oxides, the gap in r²SCAN with a U missed measured ones by 0.5 eV on average, and was about as often too wide as too narrow.", "r²SCAN+U can choose the wrong magnetic order, or give one to a crystal that really has none."], "caution": "The crystal's structure or ground state is in some doubt; see the notes after the results.", "values": {"refractive_index_at_long_wavelengths": 1.7, "electronic_permittivity": 2.89, "refractive_index_at_589_nm": 1.72, "birefringence_at_long_wavelengths": 0.0, "birefringence_at_589_nm": 0.001, "abbe_number": null, "onset_of_direct_absorption_at_1_per_μm_eV": 6.06, "onset_above_band_gap_eV": 3.44, "onset_of_direct_absorption_at_10_per_μm_eV": 6.98, "direct_absorption_at_589_nm_per_μm": 0, "efficiency_of_an_ideal_solar_cell_0.5_μm_thick_by_direct_absorption_percent": 0.4}, "structure": {"cell": {"a": 8.446, "c": 8.393}, "sites": [["Mg", "1a", 0, 0, 0], ["Mg", "1c", 0.5, 0.5, 0], ["Mg", "2e", 0, 0.5, 0.5], ["Mg", "2f", 0, 0.5, 0], ["Mg", "4j", 0.25, 0.25, 0], ["Mg", "4k", 0.2492, 0.2492, 0.5], ["Mg", "8s", 0.2497, 0, 0.2501], ["Mg", "8t", 0.2482, 0.5, 0.2507], ["Zn", "1b", 0, 0, 0.5], ["Cr", "1d", 0.5, 0.5, 0.5], ["O", "2g", 0, 0, 0.2465], ["O", "2h", 0.5, 0.5, 0.2531], ["O", "4i", 0, 0.5, 0.248], ["O", "4l", 0.2502, 0, 0], ["O", "4m", 0.2515, 0, 0.5], ["O", "4n", 0.2513, 0.5, 0], ["O", "4o", 0.2406, 0.5, 0.5], ["O", "8r", 0.2501, 0.2501, 0.2502]], "relaxed_in": "r²SCAN+U (U = 1 eV on Cr)", "starting_structure": "a calculated one from the Materials Project"}, "ground_state": {"method": "r²SCAN+U", "program": "dft", "energy_above_hull_meV_per_atom": 28, "magnetic_order": "ferromagnetic", "kind_of_order_is_decided_in_this_method": false}, "notes_on_the_results": {"notes": ["Every transition is moved up by 1.18 eV, which makes the least direct gap 2.66 eV, as in HSE06. The band gap in HSE06 is 2.62 eV, and without phonons nothing is absorbed between the two. The calculated cell is nearly 32 copies of a smaller one, whose bands it folds together, so the least direct gap here may be an indirect gap of that smaller cell.", "The transition across r²SCAN+U's least direct gap, at Γ in this cell's folded zone, is forbidden or nearly so: its Kane energy 2|p|²/m is under 0.01 eV. No transition at that point up to 3.0 eV higher has a mean Kane energy of 1 eV.", "Direct absorption that is under 1 per μm, but can still matter in a thick piece, begins at the least direct gap of 2.66 eV.", "Some polarisation reaches 1 per μm at 5.98 eV, and at 6.69 eV all of them do, a spread of 0.71 eV. By axis, it is first reached at 5.98 eV across c and 6.69 eV along c. In between, the strongest absorption falls back to 1.2 per μm, at 6.43 eV.", "The mean index rises by 0.0117 from 656 to 486 nm, for an Abbe number of 61.4, which doesn't count, since the crystal absorbs at or near those wavelengths.", "Sunlight (AM1.5G) offers 4.8 mA/cm² above the band gap of 2.62 eV, of which a film 500 nm thick on a mirror, with no reflection at its front, absorbs 0.2. With only the radiative loss of a perfect absorber with that gap, a film's efficiency would be 0.4%.", "The remaining notes are on the crystal's structure and ground state.", "The magnetic order is undecided, since the lowest states are too close to rank with confidence. The spins lie 8.4 Å or more apart and hardly couple, so they would be paramagnetic at all but the lowest temperatures.", "The gap depends on the order: in r²SCAN+U and on the same k-points, another state, with opposed spins and no net moment, has a gap that is 0.07 eV wider."]}, "run_times": {"this_property": ["HSE06 single point with band energies (64 atoms, 8 k-points, bands at 3 k-points, spin-polarised): 32 s on 32 vCPUs (AMD EPYC).", "r²SCAN+U single point with independent-particle optics (64 atoms, 96 k-points, 48-point k-mesh for the optics, 415 bands, k·p interpolation between the k-points, spin-polarised): 4.4 min on 16 vCPUs (Intel Xeon).", "r²SCAN+U single point with independent-particle optics (64 atoms, 96 k-points, 1 k-point for the optics, 81 empty bands, spin-polarised): 2.2 min on 16 vCPUs (Intel Xeon).", "Together these used 2.0 vCPU-hours."]}}